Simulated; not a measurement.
{"formula": "RbBiMn2Cl8", "space_group": "P-1", "property": "relaxed structure and formation energy", "method": {"name": "r²SCAN+U+rVV10 (U = 1.7 eV on Mn)", "program": "dft", "known_error": "On oxides and halides with a U in our tests, it missed measured formation enthalpies by 0.03 eV per atom and volumes by 2% on average. Its competing phases and elements may have used any of our builds. Put on one zero, their energies agreed within 0.13 meV per atom in nine of ten, but about one magnetic run in fifty ended in another state."}, "notes": ["A learned potential took the relaxation's first steps, and DFT finished it. No distortion of lower symmetry was looked for, except any that an order of spins or orbitals brings, so the crystal may be unstable against one.", "The values with spin–orbit coupling rest on a further run, with no atom moved and the spins started along c. All the others leave it out. In our tests on four compounds of Pb, formation energies lay 0.12 eV per atom below measured enthalpies on average without the coupling, and 0.03 below with it.", "The hull is built from a list of measured and predicted phases of these elements, in the same method. Most of those were relaxed by a learned potential and then loosely by DFT, which in a few left the potential's cell as it was.", "The energies of the metals with a U, and of O₂, F₂ and Cl₂, each have a shift that is fitted to measured formation enthalpies.", "A label such as Cl1 counts that element's sites, in the structure's order.", "The formation energy is relative to bcc Rb, rhombohedral Bi, Mn's fitted energy and Cl₂'s fitted energy.", "Our list of phases has no other structure of this formula, so none was compared.", "Its gap is called direct or indirect in the zone of the magnetic cell, which is twice as large as the crystal's primitive cell and folds its bands.", "In our tests on five chlorides and bromides, the gap in r²SCAN with a U was up to 1.5 eV too narrow.", "With spin–orbit coupling a gap in r²SCAN+U+rVV10 is usually too narrow, so it needn't be nearer the real one than the gap without.", "r²SCAN+U+rVV10 can choose the wrong magnetic order, or give one to a crystal that really has none."], "caution": "Some of these results are doubtful; see the notes after them.", "values": {"formation_energy_eV_per_atom": -1.522, "energy_above_hull_meV_per_atom": 81, "band_gap_eV": 3.43, "gap_is_direct": false, "least_direct_gap_eV": 3.46, "density_g_per_cm3": 3.37, "volume_Å3_per_atom": 28.28, "magnetic_order": "antiferromagnetic", "kind_of_order_is_decided_in_this_method": true, "net_moment_μB_per_formula_unit": 0.0, "formation_energy_with_spin_orbit_eV_per_atom": -1.484, "band_gap_with_spin_orbit_eV": 2.55, "dimensions_of_bonding": 3, "is_polar": false, "nearest_neighbours_Å": {"Mn–Cl": 2.42, "Bi–Cl": 2.7, "Rb–Cl": 3.17}, "neighbours": {"Rb": "8 Cl (6 at 3.17 to 3.35 and 2 at 3.89 Å) [4 more Cl at 4.60 to 4.72 Å]", "Bi": "6 Cl (4 at 2.70 and 2 at 2.76 Å) [BiCl₆ octahedron, angles 86 to 94°]", "Mn": "5 Cl at 2.42 to 2.57 Å [distorted MnCl₅ trigonal bipyramid]", "Cl1 and Cl2": "1 Mn at 2.46 to 2.48 Å, 1 Bi at 2.70 to 2.76 Å (Mn–Cl–Bi 128 to 152°) and 1 Rb at 3.17 to 3.33 Å", "Cl3": "1 Mn at 2.47 Å and 1 Bi at 2.70 Å (Mn–Cl–Bi 120°)", "Cl4": "2 Mn at 2.42 and 2.57 Å (98° apart) and 2 Rb at 3.35 and 3.89 Å"}, "shortest_distances_of_other_pairs_Å": {"Mn–Mn": 3.75}, "lowest_mixture_of_other_formulas": [{"formula": "MnCl2", "space_group": "R-3m", "share_of_atoms": 0.5, "formation_energy_eV_per_atom": -1.635, "structure_is_from": "the Materials Project"}, {"formula": "RbBi2Cl7", "space_group": "P-1", "share_of_atoms": 0.278, "formation_energy_eV_per_atom": -1.407, "structure_is_by_analogy": true}, {"formula": "Rb2BiCl5", "space_group": "Pnma", "share_of_atoms": 0.222, "formation_energy_eV_per_atom": -1.773, "structure_is_from": "Alexandria"}], "energy_above_that_mixture_meV_per_atom": 81}, "structure": {"cell": {"a": 6.252, "b": 6.434, "c": 8.95, "alpha": 75.52, "beta": 79.16, "gamma": 79.99}, "sites": [["Rb", "1a", 0, 0, 0], ["Bi", "1b", 0, 0, 0.5], ["Mn", "2i", 0.4683, 0.4549, 0.2181], ["Cl", "2i", 0.1489, 0.6859, 0.7433], ["Cl", "2i", 0.2461, 0.7831, 0.2905], ["Cl", "2i", 0.3185, 0.2463, 0.4773], ["Cl", "2i", 0.3925, 0.2744, 0.0307]], "relaxed_in": "r²SCAN+U+rVV10 (U = 1.7 eV on Mn)", "before_relaxation": {"source": "a calculated one from the Alexandria database", "space_group": "P-1", "cell": {"a": 6.604, "b": 6.628, "c": 9.22, "alpha": 76.35, "beta": 76.82, "gamma": 75.92}, "sites": [["Rb", "1a", 0, 0, 0], ["Bi", "1b", 0, 0, 0.5], ["Mn", "2i", 0.4534, 0.4507, 0.2138], ["Cl", "2i", 0.194, 0.7237, 0.7272], ["Cl", "2i", 0.2655, 0.7958, 0.2778], ["Cl", "2i", 0.2768, 0.2619, 0.4543], ["Cl", "2i", 0.3459, 0.3282, 0.0244]]}}, "notes_on_the_results": {"notes": ["The crystal's relaxation moved far from the starting structure.", "Through its 6 Cl, Bi shares corners with 6 Mn. Through its 5 Cl, Mn shares an edge with 1 Mn, and corners with 3 Bi. That count leaves out Rb.", "Occupations of the d shells' natural orbitals, out of 1 for each spin, with U = 1.7 eV on Mn: Mn, majority 1.00 × 3, 0.99 × 2 and minority 0.10, 0.06, 0.05, 0.03, 0.02."]}, "run_times": {"relaxation_and_ground_state": ["The learned potential PET-OMat, first guess at the structure, which DFT may not use (12 atoms): 9 s on 4 vCPUs (AMD EPYC).", "r²SCAN+U+rVV10 single point, 31 runs (spin-polarised): from 4 s (12 atoms, 32 k-points, light settings) to 60 s (24 atoms, 72 k-points) on 16 vCPUs, summing to 8.0 min.", "r²SCAN+U+rVV10 relaxation, 2 runs (12 atoms, 32 k-points, spin-polarised): 13 s (10 steps) and 22 s (2 steps) on 16 vCPUs.", "r²SCAN+U+rVV10 single point with band energies, 4 runs (24 atoms, spin-polarised): from 32 s (12 k-points, bands at 14 k-points) to 2.2 min (72 k-points, bands at 98 k-points) on 16 vCPUs (Intel Xeon), summing to 5.3 min.", "r²SCAN+U+rVV10+SOC single point with band energies, 2 runs (24 atoms, 12 k-points): 22 s (bands at 14 k-points) and 28 s (with a search for the band edges over many further k-points) on 16 vCPUs (AMD EPYC).", "Together these used 3.9 vCPU-hours."]}}